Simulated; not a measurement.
{"formula": "CdCr2S4", "space_group": "Fd-3m", "property": "the electronic and static permittivities, Born charges and optical vibrations at Γ", "method": {"name": "the dielectric response, starting from the crystal as relaxed in r²SCAN+D3", "program": "our DFT code", "run_in": "PBEsol+U", "as_run": ["Perturbation theory here doesn't take r²SCAN+D3 with spin, so the crystal was relaxed again in PBEsol+U, with a U of 2.8 eV on Cr. Its cell is then 0.1% larger, and its gap on the k-mesh is 1.03 eV."], "in_general": "Perturbation theory gives the electronic permittivity and Born charges, without dispersion corrections. Where it can't take the ground state's functional, the crystal is relaxed in another. Harmonic vibrations give the ions' part. Against measurements, r²SCAN's electronic permittivity was typically 5% off (HSE06's 2%), at worst 31% high or 66% low, and the top frequency 3%. Across 120 crystals, r²SCAN's static permittivity was typically 4% off below 20, and 21% above. Our DFT code gives the electrons' response and force constants. A repeat uses VASP. Our own scripts take slopes where VASP gives only forces or Berry phases, impose symmetry and sum rules, find the modes, and apply Gonze and Lee's formulas.", "caveats": ["In our tests on other crystals, without a U, PBEsol's electronic permittivity was typically 10% above measurement, and more at narrow gaps."]}, "notes": ["Our DFT code calculated the response to a field and the vibrations at Γ by perturbation theory in PBEsol+U, for the relaxed crystal, in its magnetic order."], "caution": "Some of these results are doubtful; see the notes after them.", "values": {"electronic_permittivity": 9.35, "static_permittivity": 11.6, "refractive_index": 3.058, "birefringence": 0, "lowest_optical_vibration_at_Γ_in_cm⁻¹": 95, "highest_vibration_at_Γ_without_the_longitudinal_shift_in_cm⁻¹": 374, "highest_vibration_at_Γ_with_the_longitudinal_shift_in_cm⁻¹": 380}, "structure": {"origin_choice": 2, "cell": {"a": 10.225}, "sites": [["Cd", "8a", 0.125, 0.125, 0.125], ["Cr", "16d", 0.5, 0.5, 0.5], ["S", "32e", 0.265, 0.265, 0.265]], "relaxed_in": "r²SCAN+D3", "starting_structure": "a measured one from the Crystallography Open Database"}, "notes_on_the_results": {"notes": ["Perturbation theory here doesn't take r²SCAN+D3 with spin, so the crystal was relaxed again in PBEsol+U, with a U of 2.8 eV on Cr. Its cell is then 0.1% larger, and its gap on the k-mesh is 1.03 eV. In our tests on other crystals, without a U, PBEsol's electronic permittivity was typically 10% above measurement, and more at narrow gaps.", "Electronic permittivity ε∞, with the ions held: 9.35. Well below the gap and above the vibrations, the mean gives a refractive index of 3.058.", "Born charges in e, as means over directions: Cd +2.18, Cr +1.90 (principal values +1.17, +1.17 and +3.38), S −1.50.", "Static permittivity, with the ions free and the cell held: 11.6. Of the 2.29 that the ions add to the mean, 1.20 comes from the vibration at 335 cm⁻¹ (kinetic energy 54% Cr and 46% S), 0.67 from that at 101 cm⁻¹ (52% Cd, 25% S and 23% Cr) and 0.25 from that at 371 cm⁻¹ (63% S and 35% Cr). The polar vibrations' mean frequency, weighted by what each adds and taken over inverse squares, is 168 cm⁻¹.", "Optical vibrations at Γ, without the longitudinal shift, in cm⁻¹: 95 (×3), 101* (×3), 123 (×3), 201 (×2), 234 (×3), 239* (×3), 251 (×2), 268 (×3), 301, 305 (×2), 312 (×3), 333 (×3), 335* (×3), 371* (×3), 373, 374. Those marked * are infrared-active. The lowest one's kinetic energy is 92% Cd, and the highest one's 100% S. With the field that a long polar wave brings, the highest frequency in any direction is 380 cm⁻¹, and that vibration's kinetic energy is 62% S and 36% Cr."], "on_the_method": {"caveats": ["D3's coefficients change steeply with this crystal's size, which may have given it a false cell, energy, modulus or magnetic order."]}}, "run_times": {"this_calculation": ["Our DFT code, PBEsol+U single point, 2 runs (14 atoms, spin-polarised): 16 s (4×4×4 k-mesh) and 22 s (5×5×5 k-mesh) on 4 vCPUs (AMD EPYC).", "Our DFT code, PBEsol+U relaxation (14 atoms, 4×4×4 k-mesh, spin-polarised, 3 steps): 35 s on 4 vCPUs (AMD EPYC).", "Our DFT code, PBEsol+U single point with band energies, 3 runs (14 atoms, 5×5×5 k-mesh, spin-polarised): from 27 s (bands at 6 k-points) to 39 s (bands at 21 k-points) on 4 vCPUs, summing to 98 s.", "Our DFT code, PBEsol+U DFPT Γ-point phonons, permittivity and Born charges with their ground state (14 atoms, 5×5×5 k-mesh, 8×8×8 k-mesh for the field's response in a reduced basis, spin-polarised): 4.2 min on 16 vCPUs (AMD EPYC).", "Together these used 78 vCPU-minutes."]}}